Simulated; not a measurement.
{"formula": "Mg5Al7O16", "space_group": "P2/m", "property": "shifts of the vibrations at Γ with pressure", "method": {"name": "harmonic modes at Γ, from force constants by displacements in r²SCAN, in cells with 2% less and more volume, with the shape and atoms relaxed, in the same magnetic order", "program": "The DFT code, with our own scripts for the modes and their slopes", "known_error": "In our only test on a metal, Sb, the slope was nearly twice the measured one, while in 14 insulators without moments, half of 62 measured slopes, all under 10 cm⁻¹ per GPa, were met within 0.4."}, "notes": ["A Grüneisen parameter is −d ln ν/d ln V, and a slope is that times the frequency over the bulk modulus, both at zero pressure and 0 K.", "In our tests, two codes' Grüneisen parameters differed by up to 0.15 for lines above 170 cm⁻¹, and mostly by up to 0.4 for those from 90 to 150, and none under 90 was compared. For a line near 90 cm⁻¹ that pressure softens fast, they were −5.9 and −4.4.", "In our tests on 20 non-magnetic metals in r²SCAN, 1.5 times the k-points along each axis changed the highest line's Grüneisen parameter by 3% or less in 18, and by 10 and 14% in the other two.", "The cell's angles change too, so the axes' changes needn't add up to the volume's.", "The k-points can move a metal's low modes far: in our tests a denser mesh raised one by half in one metal, and made a large imaginary one real in another.", "The remaining notes are on the crystal's structure and ground state.", "Without a U, r²SCAN can turn an insulating oxide or halide with moments into a metal.", "r²SCAN can give a metal moments that are too large, or that the real one lacks, and can choose the wrong order."], "caution": "Some of these results are doubtful; see the notes after them.", "values": {"highest_mode_slope_cm-1_per_GPa": 4.7, "highest_mode_gruneisen_parameter": 1.16, "least_gruneisen_parameter_of_modes_from_50_cm-1": -0.67, "modes": [{"frequency_cm-1": 146, "symmetry": "Au", "allowed_in": "infrared", "gruneisen_parameter": 5.4, "slope_cm-1_per_GPa": 4.2, "kinetic_energy_and_motion": "Al 53%, Mg 24%, O 24%"}, {"frequency_cm-1": 181, "symmetry": "Bu", "allowed_in": "infrared", "gruneisen_parameter": -0.67, "slope_cm-1_per_GPa": -0.6, "kinetic_energy_and_motion": "O 42%, Al 31%, Mg 27%"}, {"frequency_cm-1": 186, "symmetry": "Bg", "allowed_in": "Raman", "gruneisen_parameter": -0.43, "slope_cm-1_per_GPa": -0.4, "kinetic_energy_and_motion": "Al 43%, O 43%"}, {"frequency_cm-1": 206, "symmetry": "Ag", "allowed_in": "Raman", "gruneisen_parameter": 0.11, "slope_cm-1_per_GPa": 0.1, "kinetic_energy_and_motion": "Al 36%, O 34%, Mg 31%"}, {"frequency_cm-1": 225, "symmetry": "Au", "allowed_in": "infrared", "gruneisen_parameter": 0.41, "slope_cm-1_per_GPa": 0.5, "kinetic_energy_and_motion": "Mg 39%, O 35%, Al 26%"}, {"frequency_cm-1": 246, "symmetry": "Bu", "allowed_in": "infrared", "gruneisen_parameter": 0.39, "slope_cm-1_per_GPa": 0.5, "kinetic_energy_and_motion": "Al 48%, Mg 31%, O 21%"}, {"frequency_cm-1": 257, "symmetry": "Au", "allowed_in": "infrared", "gruneisen_parameter": 0.25, "slope_cm-1_per_GPa": 0.3, "kinetic_energy_and_motion": "Al 67%, O 21%"}, {"frequency_cm-1": 278, "symmetry": "Au", "allowed_in": "infrared", "gruneisen_parameter": 1.35, "slope_cm-1_per_GPa": 2.0, "kinetic_energy_and_motion": "Al 47%, Mg 34%, O 19%"}, {"frequency_cm-1": 279, "symmetry": "Bg", "allowed_in": "Raman", "gruneisen_parameter": 0.99, "slope_cm-1_per_GPa": 1.5, "kinetic_energy_and_motion": "Mg 60%, O 29%"}, {"frequency_cm-1": 285, "symmetry": "Bu", "allowed_in": "infrared", "gruneisen_parameter": 0.96, "slope_cm-1_per_GPa": 1.4, "kinetic_energy_and_motion": "Mg 64%, O 25%"}, {"frequency_cm-1": 288, "symmetry": "Ag", "allowed_in": "Raman", "gruneisen_parameter": 1.03, "slope_cm-1_per_GPa": 1.6, "kinetic_energy_and_motion": "Mg 63%, O 37%"}, {"frequency_cm-1": 290, "symmetry": "Bu", "allowed_in": "infrared", "gruneisen_parameter": 0.57, "slope_cm-1_per_GPa": 0.9, "kinetic_energy_and_motion": "Mg 55%, O 25%, Al 19%"}, {"frequency_cm-1": 294, "symmetry": "Ag", "allowed_in": "Raman", "gruneisen_parameter": 0.96, "slope_cm-1_per_GPa": 1.5, "kinetic_energy_and_motion": "Mg 65%, O 30%"}, {"frequency_cm-1": 298, "symmetry": "Au", "allowed_in": "infrared", "gruneisen_parameter": 0.39, "slope_cm-1_per_GPa": 0.6, "kinetic_energy_and_motion": "Mg 46%, Al 28%, O 26%"}, {"frequency_cm-1": 300, "symmetry": "Bu", "allowed_in": "infrared", "gruneisen_parameter": 0.46, "slope_cm-1_per_GPa": 0.7, "kinetic_energy_and_motion": "Mg 52%, Al 24%, O 24%"}, {"frequency_cm-1": 300, "symmetry": "Bg", "allowed_in": "Raman", "gruneisen_parameter": 0.97, "slope_cm-1_per_GPa": 1.5, "kinetic_energy_and_motion": "Mg 54%, O 32%"}, {"frequency_cm-1": 307, "symmetry": "Bg", "allowed_in": "Raman", "gruneisen_parameter": 1.22, "slope_cm-1_per_GPa": 2.0, "kinetic_energy_and_motion": "O 46%, Al 39%"}, {"frequency_cm-1": 312, "symmetry": "Au", "allowed_in": "infrared", "gruneisen_parameter": 1.33, "slope_cm-1_per_GPa": 2.2, "kinetic_energy_and_motion": "O 36%, Al 33%, Mg 31%"}, {"frequency_cm-1": 315, "symmetry": "Bu", "allowed_in": "infrared", "gruneisen_parameter": 1.03, "slope_cm-1_per_GPa": 1.7, "kinetic_energy_and_motion": "Mg 54%, Al 31%, O 15%"}, {"frequency_cm-1": 315, "symmetry": "Ag", "allowed_in": "Raman", "gruneisen_parameter": 1.05, "slope_cm-1_per_GPa": 1.8, "kinetic_energy_and_motion": "Al 42%, Mg 30%, O 27%"}, {"frequency_cm-1": 330, "symmetry": "Ag", "allowed_in": "Raman", "gruneisen_parameter": 1.46, "slope_cm-1_per_GPa": 2.6, "kinetic_energy_and_motion": "Mg 48%, O 35%, Al 17%"}, {"frequency_cm-1": 331, "symmetry": "Ag", "allowed_in": "Raman", "gruneisen_parameter": 1.54, "slope_cm-1_per_GPa": 2.7, "kinetic_energy_and_motion": "O 80%, Mg 19%"}, {"frequency_cm-1": 332, "symmetry": "Bg", "allowed_in": "Raman", "gruneisen_parameter": 1.54, "slope_cm-1_per_GPa": 2.7, "kinetic_energy_and_motion": "O 82%, Al 18%"}, {"frequency_cm-1": 338, "symmetry": "Bu", "allowed_in": "infrared", "gruneisen_parameter": 1.46, "slope_cm-1_per_GPa": 2.6, "kinetic_energy_and_motion": "Mg 71%, O 20%"}, {"frequency_cm-1": 345, "symmetry": "Bu", "allowed_in": "infrared", "gruneisen_parameter": 1.27, "slope_cm-1_per_GPa": 2.3, "kinetic_energy_and_motion": "Al 56%, O 29%"}, {"frequency_cm-1": 346, "symmetry": "Bg", "allowed_in": "Raman", "gruneisen_parameter": 1.62, "slope_cm-1_per_GPa": 3.0, "kinetic_energy_and_motion": "O 96%; stretches Al–O"}, {"frequency_cm-1": 362, "symmetry": "Bg", "allowed_in": "Raman", "gruneisen_parameter": 0.85, "slope_cm-1_per_GPa": 1.6, "kinetic_energy_and_motion": "O 63%, Al 37%"}, {"frequency_cm-1": 374, "symmetry": "Bg", "allowed_in": "Raman", "gruneisen_parameter": 1.52, "slope_cm-1_per_GPa": 3.0, "kinetic_energy_and_motion": "O 67%, Al 31%"}, {"frequency_cm-1": 376, "symmetry": "Au", "allowed_in": "infrared", "gruneisen_parameter": 1.47, "slope_cm-1_per_GPa": 2.9, "kinetic_energy_and_motion": "Al 59%, O 32%; stretches Al–O"}, {"frequency_cm-1": 387, "symmetry": "Bu", "allowed_in": "infrared", "gruneisen_parameter": 1.71, "slope_cm-1_per_GPa": 3.5, "kinetic_energy_and_motion": "O 52%, Mg 28%, Al 21%; stretches Mg–O"}, {"frequency_cm-1": 390, "symmetry": "Au", "allowed_in": "infrared", "gruneisen_parameter": 1.52, "slope_cm-1_per_GPa": 3.1, "kinetic_energy_and_motion": "Al 66%, O 34%; stretches Al–O"}, {"frequency_cm-1": 391, "symmetry": "Bu", "allowed_in": "infrared", "gruneisen_parameter": 1.81, "slope_cm-1_per_GPa": 3.8, "kinetic_energy_and_motion": "Al 69%, O 27%; stretches Al–O"}, {"frequency_cm-1": 392, "symmetry": "Ag", "allowed_in": "Raman", "gruneisen_parameter": 1.25, "slope_cm-1_per_GPa": 2.6, "kinetic_energy_and_motion": "O 97%"}, {"frequency_cm-1": 397, "symmetry": "Bg", "allowed_in": "Raman", "gruneisen_parameter": 1.33, "slope_cm-1_per_GPa": 2.8, "kinetic_energy_and_motion": "O 84%, Al 16%; stretches Al–O"}, {"frequency_cm-1": 410, "symmetry": "Ag", "allowed_in": "Raman", "gruneisen_parameter": 1.15, "slope_cm-1_per_GPa": 2.5, "kinetic_energy_and_motion": "O 49%, Mg 42%"}, {"frequency_cm-1": 424, "symmetry": "Bu", "allowed_in": "infrared", "gruneisen_parameter": 1.49, "slope_cm-1_per_GPa": 3.4, "kinetic_energy_and_motion": "Mg 41%, Al 36%, O 23%"}, {"frequency_cm-1": 428, "symmetry": "Au", "allowed_in": "infrared", "gruneisen_parameter": 1.12, "slope_cm-1_per_GPa": 2.5, "kinetic_energy_and_motion": "O 71%, Mg 25%"}, {"frequency_cm-1": 429, "symmetry": "Ag", "allowed_in": "Raman", "gruneisen_parameter": 1.79, "slope_cm-1_per_GPa": 4.1, "kinetic_energy_and_motion": "O 65%, Al 26%; stretches Al–O"}, {"frequency_cm-1": 438, "symmetry": "Bg", "allowed_in": "Raman", "gruneisen_parameter": 1.78, "slope_cm-1_per_GPa": 4.2, "kinetic_energy_and_motion": "O 61%, Al 38%; stretches Al–O"}, {"frequency_cm-1": 439, "symmetry": "Au", "allowed_in": "infrared", "gruneisen_parameter": 1.85, "slope_cm-1_per_GPa": 4.3, "kinetic_energy_and_motion": "O 75%, Al 22%; stretches Al–O"}, {"frequency_cm-1": 448, "symmetry": "Bu", "allowed_in": "infrared", "gruneisen_parameter": 1.89, "slope_cm-1_per_GPa": 4.5, "kinetic_energy_and_motion": "O 66%, Al 31%; stretches Al–O"}, {"frequency_cm-1": 462, "symmetry": "Au", "allowed_in": "infrared", "gruneisen_parameter": 1.62, "slope_cm-1_per_GPa": 4.0, "kinetic_energy_and_motion": "O 64%, Al 27%; stretches Al–O"}, {"frequency_cm-1": 468, "symmetry": "Bu", "allowed_in": "infrared", "gruneisen_parameter": 1.79, "slope_cm-1_per_GPa": 4.4, "kinetic_energy_and_motion": "O 57%, Al 40%; stretches Al–O"}, {"frequency_cm-1": 473, "symmetry": "Au", "allowed_in": "infrared", "gruneisen_parameter": 1.84, "slope_cm-1_per_GPa": 4.6, "kinetic_energy_and_motion": "O 63%, Al 36%; stretches Al–O"}, {"frequency_cm-1": 475, "symmetry": "Bu", "allowed_in": "infrared", "gruneisen_parameter": 1.86, "slope_cm-1_per_GPa": 4.7, "kinetic_energy_and_motion": "O 48%, Al 40%; stretches Al–O"}, {"frequency_cm-1": 478, "symmetry": "Ag", "allowed_in": "Raman", "gruneisen_parameter": 1.24, "slope_cm-1_per_GPa": 3.1, "kinetic_energy_and_motion": "Al 62%, O 37%"}, {"frequency_cm-1": 478, "symmetry": "Au", "allowed_in": "infrared", "gruneisen_parameter": 1.65, "slope_cm-1_per_GPa": 4.2, "kinetic_energy_and_motion": "O 51%, Al 39%; stretches Al–O"}, {"frequency_cm-1": 482, "symmetry": "Bu", "allowed_in": "infrared", "gruneisen_parameter": 1.34, "slope_cm-1_per_GPa": 3.4, "kinetic_energy_and_motion": "Al 55%, O 28%, Mg 17%"}, {"frequency_cm-1": 485, "symmetry": "Bg", "allowed_in": "Raman", "gruneisen_parameter": 1.82, "slope_cm-1_per_GPa": 4.7, "kinetic_energy_and_motion": "O 52%, Al 37%; stretches Al–O"}, {"frequency_cm-1": 495, "symmetry": "Bu", "allowed_in": "infrared", "gruneisen_parameter": 1.62, "slope_cm-1_per_GPa": 4.3, "kinetic_energy_and_motion": "O 47%, Al 39%; stretches Al–O and Mg–O"}, {"frequency_cm-1": 504, "symmetry": "Bu", "allowed_in": "infrared", "gruneisen_parameter": 1.52, "slope_cm-1_per_GPa": 4.1, "kinetic_energy_and_motion": "O 73%, Al 24%; stretches Al–O"}, {"frequency_cm-1": 512, "symmetry": "Ag", "allowed_in": "Raman", "gruneisen_parameter": 1.0, "slope_cm-1_per_GPa": 2.7, "kinetic_energy_and_motion": "O 85%"}, {"frequency_cm-1": 517, "symmetry": "Bu", "allowed_in": "infrared", "gruneisen_parameter": 1.09, "slope_cm-1_per_GPa": 3.0, "kinetic_energy_and_motion": "Al 61%, O 27%"}, {"frequency_cm-1": 521, "symmetry": "Au", "allowed_in": "infrared", "gruneisen_parameter": 1.4, "slope_cm-1_per_GPa": 3.9, "kinetic_energy_and_motion": "O 87%; stretches Al–O"}, {"frequency_cm-1": 531, "symmetry": "Ag", "allowed_in": "Raman", "gruneisen_parameter": 1.61, "slope_cm-1_per_GPa": 4.5, "kinetic_energy_and_motion": "O 76%, Mg 23%; stretches Mg–O"}, {"frequency_cm-1": 532, "symmetry": "Bg", "allowed_in": "Raman", "gruneisen_parameter": 1.34, "slope_cm-1_per_GPa": 3.8, "kinetic_energy_and_motion": "O 91%; stretches Al–O"}, {"frequency_cm-1": 548, "symmetry": "Bg", "allowed_in": "Raman", "gruneisen_parameter": 1.47, "slope_cm-1_per_GPa": 4.3, "kinetic_energy_and_motion": "O 77%, Mg 22%; stretches Mg–O and Al–O"}, {"frequency_cm-1": 553, "symmetry": "Ag", "allowed_in": "Raman", "gruneisen_parameter": 1.5, "slope_cm-1_per_GPa": 4.4, "kinetic_energy_and_motion": "O 72%, Mg 19%; stretches Al–O and Mg–O"}, {"frequency_cm-1": 565, "symmetry": "Ag", "allowed_in": "Raman", "gruneisen_parameter": 1.4, "slope_cm-1_per_GPa": 4.2, "kinetic_energy_and_motion": "O 73%, Al 19%; stretches Al–O"}, {"frequency_cm-1": 571, "symmetry": "Bu", "allowed_in": "infrared", "gruneisen_parameter": 1.22, "slope_cm-1_per_GPa": 3.7, "kinetic_energy_and_motion": "Al 56%, O 34%"}, {"frequency_cm-1": 584, "symmetry": "Au", "allowed_in": "infrared", "gruneisen_parameter": 1.24, "slope_cm-1_per_GPa": 3.8, "kinetic_energy_and_motion": "O 85%; stretches Al–O"}, {"frequency_cm-1": 592, "symmetry": "Bu", "allowed_in": "infrared", "gruneisen_parameter": 1.11, "slope_cm-1_per_GPa": 3.5, "kinetic_energy_and_motion": "O 94%"}, {"frequency_cm-1": 594, "symmetry": "Au", "allowed_in": "infrared", "gruneisen_parameter": 1.24, "slope_cm-1_per_GPa": 3.9, "kinetic_energy_and_motion": "O 84%; stretches Al–O"}, {"frequency_cm-1": 597, "symmetry": "Ag", "allowed_in": "Raman", "gruneisen_parameter": 1.37, "slope_cm-1_per_GPa": 4.3, "kinetic_energy_and_motion": "O 69%, Al 21%"}, {"frequency_cm-1": 618, "symmetry": "Bu", "allowed_in": "infrared", "gruneisen_parameter": 1.55, "slope_cm-1_per_GPa": 5.1, "kinetic_energy_and_motion": "O 54%, Al 41%; stretches Al–O and Mg–O"}, {"frequency_cm-1": 618, "symmetry": "Ag", "allowed_in": "Raman", "gruneisen_parameter": 1.46, "slope_cm-1_per_GPa": 4.8, "kinetic_energy_and_motion": "O 72%, Al 25%; stretches Al–O"}, {"frequency_cm-1": 620, "symmetry": "Bu", "allowed_in": "infrared", "gruneisen_parameter": 1.63, "slope_cm-1_per_GPa": 5.4, "kinetic_energy_and_motion": "O 78%; stretches Al–O and Mg–O"}, {"frequency_cm-1": 628, "symmetry": "Bg", "allowed_in": "Raman", "gruneisen_parameter": 1.68, "slope_cm-1_per_GPa": 5.6, "kinetic_energy_and_motion": "O 83%; stretches Mg–O and Al–O"}, {"frequency_cm-1": 634, "symmetry": "Au", "allowed_in": "infrared", "gruneisen_parameter": 1.46, "slope_cm-1_per_GPa": 4.9, "kinetic_energy_and_motion": "O 83%, Mg 16%; stretches Mg–O"}, {"frequency_cm-1": 636, "symmetry": "Bu", "allowed_in": "infrared", "gruneisen_parameter": 1.65, "slope_cm-1_per_GPa": 5.6, "kinetic_energy_and_motion": "O 72%, Al 20%; stretches Al–O and Mg–O"}, {"frequency_cm-1": 647, "symmetry": "Ag", "allowed_in": "Raman", "gruneisen_parameter": 1.26, "slope_cm-1_per_GPa": 4.3, "kinetic_energy_and_motion": "O 93%"}, {"frequency_cm-1": 651, "symmetry": "Bg", "allowed_in": "Raman", "gruneisen_parameter": 1.3, "slope_cm-1_per_GPa": 4.5, "kinetic_energy_and_motion": "O 95%"}, {"frequency_cm-1": 652, "symmetry": "Au", "allowed_in": "infrared", "gruneisen_parameter": 1.44, "slope_cm-1_per_GPa": 5.0, "kinetic_energy_and_motion": "O 67%, Al 28%; stretches Al–O"}, {"frequency_cm-1": 652, "symmetry": "Ag", "allowed_in": "Raman", "gruneisen_parameter": 1.34, "slope_cm-1_per_GPa": 4.6, "kinetic_energy_and_motion": "O 91%; stretches Al–O and Mg–O"}, {"frequency_cm-1": 654, "symmetry": "Bu", "allowed_in": "infrared", "gruneisen_parameter": 1.43, "slope_cm-1_per_GPa": 5.0, "kinetic_energy_and_motion": "O 68%, Al 29%; stretches Al–O"}, {"frequency_cm-1": 665, "symmetry": "Ag", "allowed_in": "Raman", "gruneisen_parameter": 1.26, "slope_cm-1_per_GPa": 4.4, "kinetic_energy_and_motion": "O 84%; stretches Al–O and Mg–O"}, {"frequency_cm-1": 679, "symmetry": "Bu", "allowed_in": "infrared", "gruneisen_parameter": 1.17, "slope_cm-1_per_GPa": 4.2, "kinetic_energy_and_motion": "O 79%, Al 19%; stretches Al–O and Mg–O"}, {"frequency_cm-1": 716, "symmetry": "Bu", "allowed_in": "infrared", "gruneisen_parameter": 1.37, "slope_cm-1_per_GPa": 5.2, "kinetic_energy_and_motion": "O 90%; stretches Mg–O and Al–O"}, {"frequency_cm-1": 728, "symmetry": "Ag", "allowed_in": "Raman", "gruneisen_parameter": 1.32, "slope_cm-1_per_GPa": 5.1, "kinetic_energy_and_motion": "O 93%; stretches Mg–O"}, {"frequency_cm-1": 746, "symmetry": "Bu", "allowed_in": "infrared", "gruneisen_parameter": 1.21, "slope_cm-1_per_GPa": 4.8, "kinetic_energy_and_motion": "O 93%; stretches Mg–O"}, {"frequency_cm-1": 754, "symmetry": "Ag", "allowed_in": "Raman", "gruneisen_parameter": 1.16, "slope_cm-1_per_GPa": 4.7, "kinetic_energy_and_motion": "O 97%; stretches Mg–O and Al–O"}], "bulk_modulus_GPa": 188, "percent_change_of_axes_for_1_percent_of_volume": {"a": 0.35, "b": 0.34, "c": 0.31}}, "structure": {"cell": {"a": 5.748, "b": 5.74, "c": 8.161, "beta": 90.94}, "sites": [["Mg", "1a", 0, 0, 0], ["Mg", "2m", 0.2464, 0, 0.3772], ["Mg", "2n", 0.2482, 0.5, 0.1261], ["Al", "1d", 0.5, 0, 0], ["Al", "1f", 0, 0.5, 0.5], ["Al", "1h", 0.5, 0.5, 0.5], ["Al", "4o", 0.257, 0.2504, 0.7473], ["O", "2m", 0.0419, 0, 0.7507], ["O", "2m", 0.4818, 0, 0.7629], ["O", "2n", 0.0305, 0.5, 0.7357], ["O", "2n", 0.4777, 0.5, 0.7313], ["O", "4o", 0.2504, 0.2789, 0.5126], ["O", "4o", 0.2671, 0.2333, 0.9795]], "relaxed_in": "r²SCAN", "starting_structure": "a calculated one from the Materials Project"}, "ground_state": {"method": "r²SCAN", "program": "dft", "energy_above_hull_meV_per_atom": 56, "magnetic_order": "ferromagnetic", "kind_of_order_is_decided_in_this_method": false}, "notes_on_the_results": {"notes": ["In frozen waves, with the same functional and other k-points, the mode nearest to the one at 146 cm⁻¹ lies at 166, so that frequency is doubtful.", "If it's really a metal, free electrons largely hide the infrared lines.", "A separate calculation of its harmonic spectrum, by frozen waves, found no imaginary mode at its own wavevectors.", "The remaining notes are on the crystal's structure and ground state.", "The ground state's Fermi level lies about 0.2 eV below a gap of about 5.8 eV, with 1 hole between them for every 28 atoms. A functional without exact exchange, or a high symmetry, can spread out a carrier that the real crystal traps."]}, "run_times": {"this_property": ["r²SCAN relaxation in a fixed cell, 9 runs (28 atoms, 350 k-points, spin-polarised): from 47 s (3 steps) to 2.2 min (5 steps) on 16 vCPUs, summing to 12 min.", "r²SCAN finite-difference Γ-point phonons with their ground state, 3 runs (28 atoms, 350 k-points, spin-polarised): 2.3 to 3.1 h each on 16 vCPUs (Intel Xeon), summing to 8.2 h.", "Together these used 135 vCPU-hours."]}}